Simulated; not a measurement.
{"formula": "Ca2RhNbO6", "space_group": "P2_1/c", "property": "electric field gradients and quadrupole couplings", "method": {"name": "r²SCAN", "program": "dft", "known_error": "In our tests on 74 crystals, 83 quadrupole couplings of various elements lay typically 10% from the measured ones, and within 25% four times in five, though small ones can be far off."}, "notes": ["The gradients are for atoms at rest. Vzz is the tensor's principal value of largest size. A coupling is the size of eQVzz/h, for the isotope's tabulated quadrupole moment Q (Stone, IAEA, INDC(NDS)-0833, 2021). A site's number counts its element's sites in the structure's order.", "The remaining notes are on the crystal's structure and ground state.", "In our tests on compounds of Rh, Ir, Pd, Pt or Au with oxygen or a halogen, the gap in r²SCAN was typically 30 to 50% narrower than HSE06's, which may itself be too wide."], "structure": {"cell": {"a": 5.419, "b": 5.578, "c": 9.404, "beta": 124.6}, "sites": [["Ca", "4e", 0.2341, 0.0534, 0.7476], ["Rh", "2a", 0, 0, 0], ["Nb", "2d", 0.5, 0, 0.5], ["O", "4e", 0.1598, 0.2, 0.455], ["O", "4e", 0.2523, 0.7093, 0.4504], ["O", "4e", 0.3456, 0.0276, 0.253]], "relaxed_in": "r²SCAN", "starting_structure": "a calculated one from the Alexandria database"}, "values": {"sites": {"Ca": {"Vzz_1e21_V_per_m2": -2.1, "asymmetry": 0.19, "isotope": "43Ca", "quadrupole_coupling_size_MHz": 2.07, "highest_NQR_line_MHz": 0.442}, "Rh": {"Vzz_1e21_V_per_m2": 1.53, "asymmetry": 0.7}, "Nb": {"Vzz_1e21_V_per_m2": -1.64, "asymmetry": 0.04, "Vzz_axis": "at 34° to its shortest bond (to O)", "isotope": "93Nb", "quadrupole_coupling_size_MHz": 12.7, "highest_NQR_line_MHz": 2.12}, "O1": {"Vzz_1e21_V_per_m2": 7.26, "asymmetry": 0.3, "isotope": "17O", "quadrupole_coupling_size_MHz": 4.49, "highest_NQR_line_MHz": 1.33}, "O2": {"Vzz_1e21_V_per_m2": 7.26, "asymmetry": 0.3, "isotope": "17O", "quadrupole_coupling_size_MHz": 4.49, "highest_NQR_line_MHz": 1.32}, "O3": {"Vzz_1e21_V_per_m2": 7.47, "asymmetry": 0.1, "isotope": "17O", "quadrupole_coupling_size_MHz": 4.62, "highest_NQR_line_MHz": 1.38}}}, "ground_state": {"method": "r²SCAN", "program": "dft", "energy_above_hull_meV_per_atom": 0, "magnetic_order": "none"}, "notes_on_the_results": {"notes": ["Among the atoms of Nb, Vzz lies along 2 different directions.", "By Löwdin's projections, Nb's d orbitals hold 3.15 electrons, and dxy + dx²−y² − (dxz + dyz)/2 − dz² is −0.04, with z along the axis of Vzz. These counts move charge from anions to cations, so they compare only between sites with like neighbours, and to about 0.03 electron. A positive imbalance makes Vzz more positive, but uneven p orbitals, which aren't counted, often outweigh it."]}, "run_times": {"this_property": ["r²SCAN single point with electric field gradients (20 atoms, 168 k-points): 9 s on 16 vCPUs (AMD EPYC).", "r²SCAN single point (20 atoms, 168 k-points): 12 s on 16 vCPUs (AMD EPYC).", "Together these used 5.6 vCPU-minutes."]}}